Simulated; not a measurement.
{"formula": "CaPdZn3", "space_group": "Cmcm", "property": "plasma frequency and Fermi velocity", "method": {"name": "r²SCAN", "program": "The DFT code and BoltzTraP2 26.3.1", "known_error": "In our tests on 28 metals, its plasma frequencies missed the measured ones by 13% in the median and were mostly too high, most of all in the magnets Fe and FeSn, at 1.7 and 2.6 times the measured."}, "notes": ["BoltzTraP2 interpolated the bands from 3540 irreducible k-points. The sums over the Fermi surface are at 300 K, without spin–orbit coupling. The plasma frequency is Drude's, unscreened. All electrons are taken to have one mean free path λ, which isn't calculated. Correlations that make electrons heavier are left out."], "values": {"plasma_frequency_eV": 4.49, "rms_fermi_velocity_1e5_m_per_s": 5.97, "resistivity_times_mean_free_path_1e-16_ohm_m2": 16.0, "lowest_plasma_frequency_eV": 3.87, "highest_plasma_frequency_eV": 5.03, "resistivity_times_mean_free_path_along_best_axis_1e-16_ohm_m2": 12.7, "resistivity_times_mean_free_path_along_worst_axis_1e-16_ohm_m2": 21.6}, "structure": {"cell": {"a": 6.345, "b": 10.241, "c": 5.739}, "sites": [["Ca", "4c", 0, 0.2295, 0.25], ["Pd", "4c", 0, 0.9018, 0.25], ["Zn", "4c", 0, 0.6615, 0.25], ["Zn", "8e", 0.2891, 0, 0]], "relaxed_in": "r²SCAN", "starting_structure": "a calculated one from the Alexandria database"}, "ground_state": {"method": "r²SCAN", "program": "dft", "energy_above_hull_meV_per_atom": 60, "magnetic_order": "none"}, "notes_on_the_results": {"notes": ["The plasma frequency is 5.03 eV along c, 4.50 along a and 3.87 along b, with a root mean square of 4.49. On their own k-mesh, these sums have 0.40 states per eV and atom at the Fermi level.", "The resistivity times λ is 12.7 × 10⁻¹⁶ Ω m² along c, 16.0 along a and 21.6 along b, with a harmonic mean of 16.0."]}, "run_times": {"this_property": ["r²SCAN single point with band energies, 10 runs (10 atoms, 240 k-points): from 8 s (bands at 80 k-points) to 40 s (bands at 1,770 k-points) on 16 vCPUs, summing to 3.4 min.", "BoltzTraP2, band interpolation and Boltzmann transport, 4 runs (10 atoms, 6 bands): from 5 s (80 irreducible k-points) to 12 s (1,264 irreducible k-points) on 4 vCPUs (AMD EPYC), summing to 31 s.", "BoltzTraP2, band interpolation and Boltzmann transport (10 atoms, 6 bands, 3,540 irreducible k-points): 52 s on 32 vCPUs (AMD EPYC).", "Together these used 85 vCPU-minutes."]}}